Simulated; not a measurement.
{"formula": "Ca2SF2", "space_group": "P-3m1", "property": "elastic stiffness", "method": {"name": "r²SCAN, from the stresses under strains of about 1% with the atoms relaxed, at 0 K", "program": "dft", "known_error": "In our tests of r²SCAN on semiconductors and insulators without moments, the bulk modulus was typically 6% from the measured one (167 crystals), and the shear modulus 4%, mostly too high (57)."}, "notes": ["The constants are the independent ones, in Voigt's notation, with x along a and y in the plane of a and b.", "The first three moduli are a polycrystal's, as Hill's means of Reuss's and Voigt's bounds, and they give the sound speeds and the Debye temperature. The hydrostatic bulk modulus is a single crystal's, in the limit of zero pressure. The minimum conductivity is Cahill's estimate of what vibrations alone would carry in the same solid fully disordered, at high temperature, and isn't the crystal's.", "An elastically stable crystal can still have unstable vibrations.", "The remaining notes are on the crystal's structure and ground state.", "The gap in r²SCAN is typically 20 to 30% too narrow, by our tests."], "structure": {"cell": {"a": 3.916, "c": 6.498}, "sites": [["Ca", "2d", "1/3", "2/3", 0.2585], ["S", "1a", 0, 0, 0], ["F", "2d", "1/3", "2/3", 0.6185]], "relaxed_in": "r²SCAN", "starting_structure": "a calculated one, made by putting other elements into a structure from the Materials Project or the Crystallography Open Database and relaxing it with the learned potential PET-OMat"}, "values": {"bulk_modulus_GPa": 72.9, "shear_modulus_GPa": 43.0, "young_modulus_GPa": 108, "poisson_ratio": 0.25, "elastically_stable": true, "elastic_constants_GPa": {"C11": 118, "C12": 41.5, "C13": 51.0, "C33": 136, "C44": 51.4, "C14": 1.1}, "density_g_per_cm3": 2.89, "hydrostatic_bulk_modulus_GPa": 72.5, "bulk_modulus_bounds_GPa": [72.5, 73.3], "shear_modulus_bounds_GPa": [42.4, 43.5], "universal_anisotropy_index": 0.13, "bulk_over_shear_modulus": 1.7, "young_moduli_along_x_y_z_GPa": [93.8, 93.8, 104], "linear_compressibilities_along_x_y_z_per_TPa": [5.16, 5.16, 3.48], "longitudinal_sound_speed_km_per_s": 6.71, "transverse_sound_speed_km_per_s": 3.86, "mean_sound_speed_km_per_s": 4.28, "debye_temperature_K": 493, "minimum_lattice_thermal_conductivity_W_per_m_K": 1.2}, "ground_state": {"method": "r²SCAN", "program": "dft", "energy_above_hull_meV_per_atom": 35, "magnetic_order": "none"}, "run_times": {"this_property": ["r²SCAN relaxation in a fixed cell for the elastic constants, 4 runs (5 atoms, 243 k-points): from 6 s (3 steps) to 14 s (4 steps) on 4 vCPUs (Intel Xeon), summing to 42 s."]}}